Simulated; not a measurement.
{"formula": "K2PbSnO4", "space_group": "Pmn2_1", "property": "refractive index and optical absorption", "method": {"name": "r²SCAN by independent particles, moved to HSE06's gap, without excitons, local fields, phonons or spin–orbit coupling", "program": "dft", "known_error": "In our tests on 54 crystals with direct gaps over 1.2 eV, it missed the refractive index measured below the gap by 3% on average, while Abbe numbers were about a quarter too high, and absorption near the edge was often only half the measured."}, "notes": ["If p, d or f levels of Pb form a band edge, spin–orbit coupling mixes them, which can shrink the spread between polarisations.", "The onsets share the error of HSE06's gap. In our tests on 56 compounds of Tl, Pb or Bi, HSE06 without spin–orbit coupling missed the measured gap by 0.5 eV on average, and was usually too wide.", "Coordinates of k are in the reciprocal axes of the conventional cell.", "The remaining notes are on the crystal's structure and ground state.", "The gap in r²SCAN is typically 20 to 30% too narrow, by our tests.", "With spin–orbit coupling a gap in r²SCAN is usually too narrow, so it needn't be nearer the real one than the gap without."], "caution": "Some of these results are doubtful; see the notes after them.", "structure": {"cell": {"a": 8.324, "b": 6.84, "c": 5.642}, "sites": [["K", "4b", 0.242, 0.1762, 0], ["Pb", "2a", 0, 0.7102, 0.0055], ["Sn", "2a", 0, 0.3564, 0.53], ["O", "2a", 0, 0.4116, 0.8782], ["O", "2a", 0, 0.6185, 0.3809], ["O", "4b", 0.2, 0.2136, 0.4779]], "relaxed_in": "r²SCAN", "starting_structure": "a calculated one from the Alexandria database"}, "values": {"refractive_index_at_long_wavelengths": 1.88, "electronic_permittivity": 3.52, "refractive_index_at_589_nm": 1.95, "refractive_index_at_589_nm_by_polarisation": {"along a": 2.06, "along b": 1.9, "along c": 1.89}, "birefringence_at_long_wavelengths": 0.117, "birefringence_at_589_nm": 0.162, "abbe_number": 15, "onset_of_direct_absorption_at_1_per_μm_eV": 3.73, "onset_above_band_gap_eV": 0.03, "onset_of_direct_absorption_at_10_per_μm_eV": 3.92, "direct_absorption_at_589_nm_per_μm": 0, "efficiency_of_an_ideal_solar_cell_0.5_μm_thick_by_direct_absorption_percent": 0.4}, "ground_state": {"method": "r²SCAN", "program": "dft", "energy_above_hull_meV_per_atom": 70, "magnetic_order": "none"}, "notes_on_the_results": {"notes": ["Every transition is moved up by 0.72 eV, which makes the least direct gap 3.73 eV, as in HSE06. The band gap in HSE06 is 3.70 eV, and without phonons nothing is absorbed between the two.", "The transition across r²SCAN's least direct gap, at the zone-boundary point k = (0.5, 0.5, 0), is allowed: its Kane energy 2|p|²/m is 2.17 eV, as a mean over polarisations (5.0 along a, 1.5 along b and 0.02 along c). Several states lie at each end, and the Kane energy is summed over those at one end.", "Some polarisation reaches 1 per μm at 3.73 eV, and at 3.92 eV all of them do, a spread of 0.19 eV. By axis, it is first reached at 3.73 eV along a, 3.73 eV along b and 3.92 eV along c.", "Up to 11 eV, the mean ε₂, smoothed by 0.1 eV, has peaks of 3.6 at 4.1 eV, 4.0 at 5.2 eV, 3.2 at 7.2 eV and 2.6 at 8.6 eV.", "Spin–orbit coupling, which is left out, narrows the least direct gap by 0.15 eV, and may move the onsets by as much."]}, "run_times": {"this_property": ["HSE06 single point with band energies (16 atoms, 24 k-points, bands at 6 k-points): 25 s on 16 vCPUs (Intel Xeon).", "r²SCAN single point with independent-particle optics (16 atoms, 60 k-points, 132 bands, k·p interpolation between the k-points): 73 s on 4 vCPUs (Intel Xeon).", "r²SCAN single point with independent-particle optics (16 atoms, 60 k-points, 1 k-point for the optics, 30 empty bands): 32 s on 4 vCPUs (Intel Xeon).", "Together these used 14 vCPU-minutes."]}}